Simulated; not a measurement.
{"material": "amorphous SiO₂/largely crystalline HfO₂ with an oxide layer of 50% V and 50% Zr", "family": "dipole layers between amorphous silica and largely crystalline hafnia", "design": {"dopant": "V", "codopant": "Zr", "share": 50}, "added_cations_1e14_per_cm2": {"V": 3.63, "Zr": 3.63}, "method": "Learned potentials made this structure. NEP89 quenched the two films, and PET-MAD relaxed them, and then, with every mass set to 25 u, melted the middle of the stack at 5000 K, held it at 3200 K for 4.5 ps, cooled it to 1400 K in 9 ps and then to 100 K, and relaxed it. r²SCAN at 500 eV (PAW, Γ point, dipole correction) then relaxed it for up to 12 steps, towards 0.12 eV/Å. Atoms tagged 0 stayed where the potentials put them, and those tagged 2 moved as one body. The undoped stacks' and crystalline oxides' values were calculated beforehand in the DFT code, with the same PAW files. A threshold shift is the vacuum step of a blank, which is the same stack with a layer of HfO₂, less this stack's.", "check_against_measurements": "This method missed its check: for six elements, differences between mean shifts were 0.32 V off, where 0.25 was allowed and predicting no change gives 0.44. That supports a large change's direction, and not its size. The other quantities are unchecked. No measured shift was compared for V. No measured shift was compared for Zr.", "limits": "There is no silicon channel, gate metal or fixed charge, and the layer was put at the interface by hand. The potentials have no explicit long-range electrostatics. PET-MAD's energies favour large dipoles more than r²SCAN's do, so it probably exaggerates differences between layers. The slab's free faces can set its gap. The melt's height is fixed by an assumed volume for each oxide, which the added thickness mostly repeats.", "note": "This is one small glass. Its step scatters from glass to glass by 0.6 to 1.2 V, depending on the layer, so only the mean of many is a prediction. A state's shares are as the DFT code divides it among the atoms, and another division would give other shares.", "zero_of_the_shifts": "The blank only adds HfO₂ to HfO₂, which should shift nothing, yet its vacuum step lies 0.26 ± 0.05 V from that of the stack with no layer, for an unknown cause. So the zero of these shifts is unsure by about that much, and those from the blank were mostly more negative than the measured ones. This layer's mean shift is negative from the blank and positive from the stack with no layer, so the calculation doesn't show which way it moves a threshold.", "threshold_shift_of_all_cells_V": {"mean": -0.211, "standard_error": 0.069, "cells": 127, "mean_from_the_stack_with_no_layer": 0.052}, "r2SCAN": {"vacuum_step_hafnia_less_silica_eV": -2.082, "slab_gap_eV": 2.233, "highest_filled_state_shares": {"O": 0.94, "Si": 0.0, "Hf": 0.05, "V": 0.0, "Zr": 0.01}, "lowest_empty_state_shares": {"O": 0.24, "Si": 0.01, "Hf": 0.01, "V": 0.73, "Zr": 0.01}, "threshold_shift_V": 0.717, "largest_force_left_eV_per_angstrom": 0.065, "dopants": {"V": {"effective_coordination_number": 3.91, "oxygen_bond_angstrom": 1.722, "share_of_its_oxygens_on_Si": 0.24, "share_of_its_oxygens_on_Hf": 0.65}, "Zr": {"effective_coordination_number": 5.59, "oxygen_bond_angstrom": 2.081, "share_of_its_oxygens_on_Si": 0.29, "share_of_its_oxygens_on_Hf": 0.71}}, "Si_O_Si_bridges": 43, "oxygens_on_one_Si": 10, "O_O_bonds": 0}, "structure_from_the_learned_potentials": {"cell_angstrom": [10.5, 10.5, 30.0], "elements": "O O O O O Si Si O Si Si Si Si O O O O O O Si O O O Si O Si Si O Si Si O O O O O O Si O O O O Si O O O O Si Si Si O O O Si Si Si O O O O O O O Si O O O Si O O Si Si O O Hf O O O Hf Hf O O O O Hf O O Hf O O Hf O Hf O O O Hf O O O O O Hf Hf O O O O O O O Hf O O O O O O O Hf Hf Hf Hf O O O O O Hf O O Hf Hf O O Hf Hf O O Hf Hf O Hf Hf O O V V Zr O O O O Zr O O O O V O O O O O O V Zr O Zr O O O", "tags": "00011101110100101100001110110011101000110001010010101100001001111000111112211211212111211122221112222112222221121112112221112222221211211211122111111111111111111111111111", "positions_angstrom": [[0.65, 7.372, 8.821], [7.923, 1.244, 9.049], [8.606, 9.774, 6.036], [1.833, 3.133, 13.21], [4.916, 1.876, 11.969], [7.783, 6.92, 10.216], [7.054, 9.508, 6.479], [6.559, 7.811, 10.78], [7.887, 2.847, 9.399], [6.008, 8.315, 12.223], [3.577, 5.791, 7.411], [4.602, 0.407, 11.351], [9.646, 9.429, 8.344], [1.666, 3.479, 5.484], [9.107, 7.826, 10.347], [0.365, 2.667, 7.582], [10.245, 4.137, 12.375], [2.83, 5.953, 11.456], [6.63, 6.561, 7.214], [2.725, 1.775, 7.106], [2.504, 6.864, 6.812], [7.392, 6.573, 8.659], [5.211, 4.809, 13.908], [9.487, 3.055, 15.196], [2.441, 5.335, 16.955], [6.426, 0.661, 8.787], [5.376, 0.388, 9.944], [8.721, 4.233, 11.808], [10.016, 9.482, 6.776], [9.395, 3.806, 5.712], [8.93, 3.192, 10.558], [8.116, 5.593, 11.128], [3.734, 5.472, 13.946], [0.58, 0.2, 6.593], [7.855, 3.778, 13.102], [1.262, 1.297, 7.596], [8.175, 3.65, 8.025], [7.003, 2.709, 5.785], [6.463, 3.168, 10.14], [4.026, 3.762, 10.341], [0.353, 3.848, 6.436], [1.536, 0.612, 9.024], [5.041, 6.431, 7.503], [5.452, 4.383, 12.372], [3.737, 4.37, 6.666], [3.391, 6.615, 12.814], [5.783, 1.675, 6.094], [3.136, 2.977, 6.1], [7.21, 8.234, 13.281], [4.432, 2.27, 5.367], [6.431, 7.855, 17.13], [7.929, 3.869, 6.438], [2.817, 4.816, 10.302], [1.478, 0.345, 10.614], [6.676, 9.743, 8.052], [6.801, 7.912, 6.309], [5.627, 1.62, 7.729], [6.175, 0.134, 5.653], [4.787, 7.304, 12.519], [0.434, 5.36, 7.052], [0.163, 8.031, 6.359], [10.294, 8.552, 9.56], [0.629, 9.443, 10.651], [6.428, 5.73, 14.478], [3.0, 0.158, 11.179], [0.928, 6.899, 7.265], [2.892, 5.455, 8.843], [7.207, 5.324, 6.327], [5.26, 3.272, 11.225], [0.96, 3.154, 11.844], [1.507, 3.907, 10.519], [2.334, 7.663, 13.468], [10.242, 2.14, 18.901], [1.526, 0.1, 22.62], [10.271, 8.205, 24.63], [3.268, 9.209, 20.708], [3.346, 2.49, 19.368], [3.274, 1.516, 23.103], [1.757, 3.915, 16.619], [10.39, 0.412, 17.604], [6.775, 0.147, 24.574], [1.673, 9.024, 18.635], [10.272, 6.765, 23.106], [2.23, 5.856, 18.516], [1.288, 3.406, 19.515], [8.412, 5.117, 20.585], [5.022, 7.88, 22.816], [3.268, 1.256, 20.977], [1.483, 10.234, 20.446], [1.566, 1.269, 15.523], [5.023, 9.353, 24.205], [8.534, 5.351, 22.62], [3.273, 0.147, 24.576], [8.52, 7.877, 22.818], [1.967, 0.037, 16.982], [5.041, 3.799, 18.804], [6.826, 6.502, 20.972], [6.769, 8.206, 24.633], [5.022, 2.631, 22.813], [6.774, 5.396, 24.575], [5.023, 4.102, 24.203], [1.623, 5.132, 20.449], [8.381, 5.741, 15.921], [10.276, 5.396, 24.58], [3.273, 5.398, 24.578], [3.274, 8.207, 24.63], [8.534, 0.1, 22.62], [1.525, 5.35, 22.621], [10.275, 0.145, 24.578], [9.805, 8.978, 17.373], [6.649, 3.952, 20.744], [8.523, 2.628, 22.818], [1.928, 1.106, 18.769], [8.486, 8.825, 18.877], [3.382, 3.978, 20.757], [1.522, 7.878, 22.819], [3.947, 10.257, 16.706], [7.184, 7.608, 15.15], [3.271, 6.767, 23.105], [6.77, 6.767, 23.106], [1.523, 9.352, 24.205], [3.142, 6.527, 20.918], [7.997, 5.97, 18.743], [10.372, 1.272, 20.73], [5.028, 0.104, 22.62], [10.275, 2.956, 24.627], [8.523, 9.351, 24.205], [6.771, 2.957, 24.629], [1.526, 2.628, 22.816], [1.525, 4.102, 24.205], [8.567, 10.235, 20.478], [3.275, 2.956, 24.63], [6.811, 1.239, 21.014], [5.031, 5.144, 20.514], [6.772, 1.518, 23.104], [8.617, 8.763, 15.902], [4.982, 9.043, 18.831], [8.526, 4.102, 24.204], [5.028, 10.367, 20.524], [5.011, 6.53, 19.118], [6.862, 2.464, 19.351], [10.274, 1.515, 23.103], [5.024, 5.352, 22.619], [10.312, 9.257, 20.752], [4.808, 8.746, 16.701], [1.205, 7.586, 14.832], [6.698, 7.776, 19.192], [3.57, 7.682, 17.042], [10.283, 7.197, 14.262], [8.822, 3.362, 19.773], [10.275, 6.936, 17.596], [0.972, 3.007, 15.013], [1.028, 8.981, 15.942], [9.852, 4.17, 17.685], [3.92, 2.415, 17.078], [0.749, 1.574, 11.408], [5.007, 3.604, 16.887], [6.748, 9.216, 20.689], [5.097, 1.316, 19.153], [10.288, 5.929, 20.805], [4.069, 5.086, 16.722], [6.815, 3.231, 17.069], [5.452, 3.549, 14.962], [9.195, 5.663, 17.47], [3.287, 7.778, 19.182], [1.756, 6.253, 15.802], [7.725, 3.922, 15.097], [5.304, 8.542, 15.102], [5.317, 9.78, 12.233], [8.329, 1.089, 18.936]]}, "structure_after_r2SCAN": {"cell_angstrom": [10.5, 10.5, 30.0], "elements": "O O O O O Si Si O Si Si Si Si O O O O O O Si O O O Si O Si Si O Si Si O O O O O O Si O O O O Si O O O O Si Si Si O O O Si Si Si O O O O O O O Si O O O Si O O Si Si O O Hf O O O Hf Hf O O O O Hf O O Hf O O Hf O Hf O O O Hf O O O O O Hf Hf O O O O O O O Hf O O O O O O O Hf Hf Hf Hf O O O O O Hf O O Hf Hf O O Hf Hf O O Hf Hf O Hf Hf O O V V Zr O O O O Zr O O O O V O O O O O O V Zr O Zr O O O", "tags": "00011101110100101100001110110011101000110001010010101100001001111000111112211211212111211122221112222112222221121112112221112222221211211211122111111111111111111111111111", "positions_angstrom": [[0.65, 7.372, 8.821], [7.923, 1.244, 9.049], [8.606, 9.774, 6.036], [1.89, 3.06, 13.144], [4.9, 1.828, 11.953], [7.784, 6.904, 10.207], [7.054, 9.508, 6.479], [6.53, 7.767, 10.743], [7.906, 2.84, 9.388], [5.988, 8.254, 12.188], [3.577, 5.791, 7.411], [4.592, 0.358, 11.336], [9.646, 9.429, 8.344], [1.666, 3.479, 5.484], [9.092, 7.829, 10.346], [0.365, 2.667, 7.582], [10.295, 4.108, 12.346], [2.829, 5.835, 11.46], [6.63, 6.561, 7.214], [2.725, 1.775, 7.106], [2.504, 6.864, 6.812], [7.392, 6.573, 8.659], [5.242, 4.693, 13.888], [9.527, 2.859, 15.16], [2.477, 5.129, 16.867], [6.426, 0.661, 8.787], [5.384, 0.363, 9.943], [8.77, 4.222, 11.774], [10.016, 9.482, 6.776], [9.395, 3.806, 5.712], [8.972, 3.19, 10.523], [8.142, 5.582, 11.122], [3.774, 5.368, 13.931], [0.58, 0.2, 6.593], [7.914, 3.722, 13.057], [1.262, 1.297, 7.596], [8.175, 3.65, 8.025], [7.003, 2.709, 5.785], [6.488, 3.129, 10.143], [4.053, 3.711, 10.289], [0.353, 3.848, 6.436], [1.536, 0.612, 9.024], [5.041, 6.431, 7.503], [5.482, 4.313, 12.345], [3.737, 4.37, 6.666], [3.413, 6.5, 12.798], [5.783, 1.675, 6.094], [3.136, 2.977, 6.1], [7.217, 8.133, 13.214], [4.432, 2.27, 5.367], [6.491, 7.674, 17.025], [7.929, 3.869, 6.438], [2.828, 4.744, 10.265], [1.474, 0.311, 10.601], [6.676, 9.743, 8.052], [6.801, 7.912, 6.309], [5.627, 1.62, 7.729], [6.175, 0.134, 5.653], [4.784, 7.23, 12.491], [0.434, 5.36, 7.052], [0.163, 8.031, 6.359], [10.282, 8.541, 9.553], [0.628, 9.417, 10.641], [6.45, 5.603, 14.468], [2.994, 0.115, 11.164], [0.928, 6.899, 7.265], [2.892, 5.455, 8.843], [7.207, 5.324, 6.327], [5.266, 3.214, 11.196], [0.98, 3.099, 11.8], [1.528, 3.815, 10.459], [2.342, 7.538, 13.447], [10.322, 1.95, 18.808], [1.606, -0.152, 22.515], [10.351, 7.954, 24.525], [3.343, 8.982, 20.617], [3.418, 2.285, 19.289], [3.354, 1.265, 22.998], [1.802, 3.706, 16.528], [10.469, 0.272, 17.494], [6.855, -0.105, 24.47], [1.771, 8.851, 18.532], [10.352, 6.513, 23.002], [2.282, 5.661, 18.424], [1.364, 3.202, 19.43], [8.489, 4.918, 20.472], [5.102, 7.628, 22.711], [3.344, 1.029, 20.876], [1.563, 10.02, 20.33], [1.649, 1.073, 15.399], [5.103, 9.101, 24.1], [8.614, 5.1, 22.516], [3.353, -0.104, 24.471], [8.6, 7.626, 22.714], [2.056, -0.133, 16.874], [5.082, 3.615, 18.713], [6.903, 6.286, 20.865], [6.849, 7.954, 24.528], [5.103, 2.379, 22.708], [6.854, 5.144, 24.47], [5.103, 3.851, 24.099], [1.7, 4.92, 20.358], [8.475, 5.575, 15.81], [10.356, 5.145, 24.475], [3.353, 5.146, 24.473], [3.354, 7.956, 24.526], [8.614, -0.152, 22.516], [1.605, 5.098, 22.516], [10.355, -0.106, 24.473], [9.833, 8.861, 17.25], [6.727, 3.749, 20.627], [8.603, 2.377, 22.713], [2.012, 0.91, 18.67], [8.521, 8.665, 18.755], [3.454, 3.767, 20.679], [1.602, 7.626, 22.715], [4.03, 10.085, 16.626], [7.243, 7.457, 15.053], [3.352, 6.516, 23.0], [6.851, 6.515, 23.002], [1.603, 9.101, 24.101], [3.22, 6.308, 20.814], [8.073, 5.801, 18.638], [10.441, 1.06, 20.625], [5.108, -0.148, 22.515], [10.355, 2.704, 24.522], [8.604, 9.1, 24.1], [6.851, 2.705, 24.524], [1.606, 2.376, 22.711], [1.606, 3.85, 24.1], [8.633, 10.033, 20.364], [3.355, 2.704, 24.525], [6.899, 1.015, 20.904], [5.1, 4.938, 20.402], [6.852, 1.267, 23.0], [8.641, 8.666, 15.794], [5.048, 8.855, 18.732], [8.606, 3.85, 24.1], [5.103, 10.152, 20.417], [5.082, 6.339, 19.016], [6.94, 2.264, 19.238], [10.354, 1.263, 22.999], [5.104, 5.101, 22.514], [10.383, 9.05, 20.611], [4.876, 8.569, 16.608], [1.21, 7.412, 14.786], [6.766, 7.58, 19.092], [3.641, 7.497, 16.938], [10.289, 7.01, 14.211], [8.899, 3.171, 19.65], [10.336, 6.844, 17.493], [1.014, 2.808, 14.924], [1.058, 8.827, 15.854], [9.964, 4.082, 17.613], [3.962, 2.216, 16.989], [0.727, 1.52, 11.406], [5.049, 3.41, 16.81], [6.815, 8.996, 20.598], [5.175, 1.124, 19.066], [10.365, 5.718, 20.727], [4.105, 4.887, 16.638], [6.86, 3.033, 17.007], [5.494, 3.401, 14.903], [9.279, 5.548, 17.362], [3.354, 7.576, 19.079], [1.78, 6.08, 15.748], [7.785, 3.744, 15.04], [5.361, 8.385, 15.007], [5.301, 9.721, 12.219], [8.404, 0.898, 18.827]]}, "run_times": ["melt and quench of 2 cells with the learned potential PET-MAD, 64 runs (170 atoms): 2,926 to 6,431 s each on 4 vCPUs (AMD EPYC, Intel Xeon).", "r²SCAN relaxation, 128 runs (170 atoms): 110 to 1,240 s each on 16 vCPUs (AMD EPYC, Intel Xeon).", "HSE06 single point, 3 runs (170 atoms): 637 to 2,384 s each on 16 vCPUs (AMD EPYC, Intel Xeon)."]}